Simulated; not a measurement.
{"formula": "KLiPuBr6", "space_group": "P-31c", "property": "magnetic ground state among collinear orders", "method": {"name": "r²SCAN+U (U = 1 eV on Pu)", "program": "dft", "known_error": "Our tests don't give its error for the magnetic order of a compound of Np or Pu, and it can choose the wrong order, or give one to a crystal that really has none."}, "notes": ["The moments are spins alone, and a site's is that within a sphere whose radius is about 0.4 of its atom's shortest bond.", "The values with spin–orbit coupling rest on a further run, with no atom moved and the spins started along c. All the others leave it out. A small change in an actinide's spin doesn't show that the coupling matters little.", "The moments on plutonium are the spins alone, without the orbital moment, which opposes the spin and is usually as large or larger. The real moments on plutonium, and their order, may be quite different, or they may vanish."], "caution": "Some of these results are doubtful; see the notes after them.", "values": {"magnetic_order": "ferromagnetic", "kind_of_order_is_decided_in_this_method": false, "net_moment_μB_per_formula_unit": 4.0, "magnetisation_T": 0.15, "site_moments_μB": {"Pu": 4.03, "Br": -0.04}, "with_spin_orbit": {"sizes_of_spin_moments_μB": {"Pu": 3.83}, "net_spin_moment_μB_per_formula_unit": 3.87}, "without_it_on_the_same_k_points": {"sizes_of_spin_moments_μB": {"Pu": 4.03}, "net_spin_moment_μB_per_formula_unit": 4.0}, "list_of_orders": [{"order": "spins opposed in none of the Pu–Pu pairs at 7.10 Å and all at 8.24 Å", "energy_meV_per_magnetic_atom": 0.0}, {"order": "spins opposed in none of the Pu–Pu pairs at 7.10 Å and half at 8.24 Å", "energy_meV_per_magnetic_atom": 0.0}, {"order": "parallel spins", "energy_meV_per_magnetic_atom": 0}, {"order": "spins opposed in all of the Pu–Pu pairs at 7.10 Å and all at 8.24 Å", "energy_meV_per_magnetic_atom": 0.3}]}, "structure": {"cell": {"a": 7.141, "c": 14.305}, "sites": [["K", "2b", 0, 0, 0], ["Li", "2c", "1/3", "2/3", 0.25], ["Pu", "2d", "2/3", "1/3", 0.25], ["Br", "12i", -0.0009, 0.3641, 0.6402]], "relaxed_in": "r²SCAN+U (U = 1 eV on Pu)", "starting_structure": "a calculated one from the Alexandria database"}, "ground_state": {"method": "r²SCAN+U", "program": "dft", "energy_above_hull_meV_per_atom": 14}, "notes_on_the_results": {"notes": ["By their coarse meshes of k-points, the list's energies can be several meV off.", "The magnetic order is undecided, since the lowest states are too close to rank with confidence. One of them has opposed spins and no net moment, and the values are for another. The spins lie 7.1 Å or more apart and hardly couple, so they would be paramagnetic at all but the lowest temperatures.", "This is the lowest state found from nine collinear starts. The list's distances and energies, per Pu, are from rougher runs with fewer k-points, on the structure relaxed from parallel spins. With the full k-points, and relaxed only where that promised a gain, the best other state lies within 0.1 meV per Pu of it. In the rougher runs, an opposed order at +0.5 meV per Pu has a gap in r²SCAN+U that is 0.14 eV wider than parallel spins'. The list leaves out further states, from +0.3 up.", "An order of the f orbitals strains the crystal by up to 1.1% and shifts atoms by up to 0.06 Å, which is averaged out in the structure that is given.", "The electrons with a U may settle in several states, and this is the lowest that a search found in this cell. The orbitals with a U have less symmetry than the starting structure, and the atoms were free to follow. An order of f orbitals can distort a crystal far more here than it really does. A run that starts from free atoms' orbitals, with high parallel spins, ends instead in another insulating state. That lies 25 meV per atom above the lowest state that a search of the orbitals finds, with both on a starting guess that a learned potential had relaxed and DFT hadn't."]}}